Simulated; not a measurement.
{"formula": "Na2WF7", "space_group": "C2/c", "property": "effective masses", "method": {"name": "r²SCAN+U without spin–orbit coupling or phonons, as the bare bands' conductivity masses, averaged over each edge's carriers at 300 K", "program": "The DFT code and BoltzTraP2 26.3.1"}, "notes": ["A carrier's mass is the harmonic mean over directions.", "The distance to the next band is the least at one k-point, among the states within 0.1 eV of the edge.", "Spin–orbit coupling on its heavy atoms can change the masses markedly.", "The moments are held in their order, which a real crystal may have lost at 300 K. Another order, even of nearly the same energy, can halve or double a heavy mass.", "Values are capped at 50 mₑ. A heavier mass is only rough, and the interpolation's noise can make it far too light.", "These masses can depend strongly on the U, and with the same U two codes differed by a quarter in one of our tests. Real carriers in such a crystal may hop as small polarons, which are left out.", "Coordinates of k are in the reciprocal axes of the conventional cell.", "The remaining notes are on the crystal's structure and ground state.", "The gap in r²SCAN+U may be too narrow, but a U on Mo or W can also open a gap in a crystal that is really a metal.", "The magnetic orders were compared without spin–orbit coupling, which is strong on W, and can change which is lowest.", "r²SCAN+U can choose the wrong magnetic order, or give one to a crystal that really has none.", "A U can give moments to a compound with one d electron that really has none, as it does the metal SrVO₃, and VO₂, whose ions really pair."], "caution": "Some of these results are doubtful; see the notes after them.", "values": {"electron_mass_mₑ": "over 50", "electron_masses_by_direction_mₑ": {"along b": 22, "at 17° from a": "over 50", "at 17° from the normal to the ab plane": "over 50"}, "electron_density_of_states_mass_mₑ": 22, "effective_density_of_conduction_states_at_300_K_per_cm3": 2.6e+21, "conduction_bottom_at": "near k = (0, 0.54, 0)", "distance_to_the_next_conduction_band_of_its_spin_eV": 0.63, "hole_mass_mₑ": "over 50", "hole_masses_by_direction_mₑ": {"along b": 46, "at 15° from the normal to the ab plane": "over 50", "at 15° from a": "over 50"}, "hole_density_of_states_mass_mₑ": 28, "effective_density_of_valence_states_at_300_K_per_cm3": 3.7e+21, "valence_top_at": "zone-boundary point k = (1, 0, 0)", "distance_to_the_next_valence_band_of_its_spin_eV": "over 3"}, "structure": {"cell": {"a": 12.35, "b": 6.201, "c": 8.547, "beta": 126.81}, "sites": [["Na", "8f", 0.1891, 0.0871, 0.2891], ["W", "4e", 0, 0.629, 0.25], ["F", "4e", 0, 0.9482, 0.25], ["F", "8f", 0.0857, 0.3249, 0.0252], ["F", "8f", 0.1228, 0.3798, 0.3804], ["F", "8f", 0.1634, 0.2963, 0.7768]], "relaxed_in": "r²SCAN+U (U = 3 eV on W)", "starting_structure": "a calculated one from the Alexandria database"}, "ground_state": {"method": "r²SCAN+U", "program": "dft", "energy_above_hull_meV_per_atom": 27, "magnetic_order": "antiferromagnetic", "kind_of_order_is_decided_in_this_method": false}, "notes_on_the_results": {"notes": ["Electrons, whose edge lies at a point near k = (0, 0.54, 0): 21.9 mₑ along b, 140 at 17° from a and 170 at 17° from the normal to the ab plane, with a harmonic mean of 51. Their density-of-states mass, with all bands and valleys, is 22.3 mₑ. At the edge's own wavevector, the next band of its spin lies 0.67 eV higher. Among the states within 0.1 eV of the edge, that vertical distance falls to about 0.63 eV.", "Holes, whose edge lies at the zone-boundary point k = (1, 0, 0): 46.5 mₑ along b, 920 at 15° from the normal to the ab plane and 3300 at 15° from a, with a harmonic mean of 130. Their density-of-states mass, with all bands and valleys, is 28.1 mₑ. At the edge's own wavevector, the next band of its spin lies 3.21 eV lower. Among the states within 0.1 eV of the edge, that vertical distance falls to about 3.08 eV.", "The remaining notes are on the crystal's structure and ground state.", "The magnetic order is undecided, since the lowest states are too close to rank with confidence.", "The gap depends on the order: in r²SCAN+U and on the same k-points, another state, with a net moment of 1.0 μB per formula unit, has a gap that is 0.18 eV narrower."], "on_the_method": {"known_error": "We have no test on magnets or on bands as narrow as its electrons' and holes', whose masses depend strongly on the functional and the U, and whose real carriers often hop as small polarons."}}, "run_times": {"this_property": ["r²SCAN+U single point with band energies, 5 runs (20 atoms, 144 k-points, spin-polarised): from 27 s (bands at 1 k-point) to 2.1 min (bands at 320 k-points) on 16 vCPUs (Intel Xeon), summing to 6.1 min.", "BoltzTraP2, band interpolation and Boltzmann transport (20 atoms, 4 bands, 69 irreducible k-points): 4 s on 4 vCPUs (AMD EPYC).", "Together these used 97 vCPU-minutes."]}}